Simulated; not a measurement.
{"formula": "Y5Rh4Ga", "space_group": "P4/mmm", "property": "orbital make-up of the electronic states", "method": {"name": "r²SCAN, with Löwdin's projections of the states", "program": "our DFT code", "known_error": "In our tests on 61 crystals, our DFT code and VASP agreed within 0.05 eV on a centre and 1 point on a share nine times in ten, but another choice of orbitals often changes a share by 10 to 60% of itself, and typically moves a centre by 0.1 eV, or by 0.3 for an early metal's d and 0.7 for a metal's p."}, "notes": ["Our DFT code projects the states on free atoms' orbitals, made orthogonal by Löwdin's method, and our own script averages over energy, so counts and shares are approximate.", "A shell's centre is the mean energy of the middle 80% of its filled states, over all its element's atoms, and its marks are the means around their 10% and 90% points. Its count includes its share of the bonds, so a formally empty shell has one too.", "Energies are from the Fermi level, and states are counted down to −12 eV, or −17 for Y 4d, Ga 4s and Ga 4p. A shell may have gaps between its marks, so its centre is a mean and needn't be a level. Weight in a distant band can pull a mark far out, and the centre too.", "Densities of states are of both spins, and are converged to about 5%, except beside narrow peaks and in dips. Those at the Fermi level are averaged over about 0.1 eV, so beside a steep edge they take in its tail.", "The rest of the states lies in shells that aren't named, such as most elements' outer s, or in no orbital, as between the atoms. Most metals' empty p shells aren't projected on, so their neighbours' counts and shares take in part of that weight.", "The d shell of Y is wide enough to take in part of the neighbours' states, so its weight in the filled states and at the Fermi level can be too high."], "structure": {"cell": {"a": 3.449, "c": 17.249}, "sites": [["Y", "1a", 0, 0, 0], ["Y", "2g", 0, 0, 0.196], ["Y", "2g", 0, 0, 0.3913], ["Rh", "2h", 0.5, 0.5, 0.0982], ["Rh", "2h", 0.5, 0.5, 0.2954], ["Ga", "1d", 0.5, 0.5, 0.5]], "relaxed_in": "r²SCAN", "starting_structure": "a calculated one from the Alexandria database"}, "values": {"filled_shells": {"Y 4d": {"electrons_per_atom": 2.0, "centre_eV": -2.44, "lower_mark_eV": -4.0, "upper_mark_eV": -0.6}, "Rh 4d": {"electrons_per_atom": 8.4, "centre_eV": -2.47, "lower_mark_eV": -3.4, "upper_mark_eV": -1.5}, "Ga 4s": {"electrons_per_atom": 1.2, "centre_eV": -6.39, "lower_mark_eV": -7.8, "upper_mark_eV": -3.3}, "Ga 4p": {"electrons_per_atom": 2.2, "centre_eV": -2.04, "lower_mark_eV": -4.8, "upper_mark_eV": -0.5}}, "states_at_the_fermi_level_per_eV_per_atom": 0.44, "mean_states_per_eV_per_atom_in_ranges_from_the_fermi_level": {"−1.5 to 0 eV": 0.52, "−0.3 to 0 eV": 0.39, "0 to 0.3 eV": 0.52, "0 to 1.5 eV": 0.63}, "shares_at_the_fermi_level_percent": {"Y 4d": 39, "Rh 4d": 37, "Ga 4p": 9, "Ga 4s": 1, "the rest": 14}, "states_at_the_fermi_level_per_eV_per_atom_of_its_element": {"Y 4d": 0.35, "Rh 4d": 0.41, "Ga 4s": 0.037, "Ga 4p": 0.4}}, "ground_state": {"method": "r²SCAN", "program": "our DFT code", "energy_above_hull_meV_per_atom": 25, "magnetic_order": "none"}, "notes_on_the_results": {"notes": ["Within 1.5 eV of the Fermi level the density of states, per eV and atom and averaged over about 0.1 eV, is highest (0.85) at +1.25 eV. Within 1.5 eV of the Fermi level it is lowest (0.39) at −0.15 eV."]}, "run_times": {"this_property": ["Our DFT code, r²SCAN single point with density of states (10 atoms, 300 k-points, 1,444-point k-mesh for the density of states): 19 s on 16 vCPUs (AMD EPYC)."]}}